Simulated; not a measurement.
{"formula": "YAgAl", "space_group": "Pnma", "property": "electric field gradients and quadrupole couplings", "method": {"name": "r²SCAN", "program": "dft", "known_error": "In our tests on 74 crystals, 83 quadrupole couplings of various elements lay typically 10% from the measured ones, and within 25% four times in five, though small ones can be far off."}, "notes": ["The gradients are for atoms at rest. Vzz is the tensor's principal value of largest size. A coupling is the size of eQVzz/h, for the isotope's tabulated quadrupole moment Q (Stone, IAEA, INDC(NDS)-0833, 2021)."], "caution": "Some of these results are doubtful; see the notes after them.", "values": {"sites": {"Y": {"Vzz_1e21_V_per_m2": -2.89, "asymmetry": 0.81}, "Ag": {"Vzz_1e21_V_per_m2": 5.77, "asymmetry": 0.2}, "Al": {"Vzz_1e21_V_per_m2": 2.02, "asymmetry": 0.08, "Vzz_axis": "towards a neighbouring Ag", "isotope": "27Al", "quadrupole_coupling_size_MHz": 7.17, "highest_NQR_line_MHz": 2.15}}}, "structure": {"cell": {"a": 7.22, "b": 4.561, "c": 7.816}, "sites": [["Y", "4c", 0.0051, 0.25, 0.2094], ["Ag", "4c", 0.2955, 0.25, 0.9143], ["Al", "4c", 0.1939, 0.25, 0.5844]], "relaxed_in": "r²SCAN", "starting_structure": "a calculated one from the Alexandria database"}, "ground_state": {"method": "r²SCAN", "program": "dft", "energy_above_hull_meV_per_atom": 19, "magnetic_order": "none"}, "notes_on_the_results": {"notes": ["Among the atoms of Al, Vzz lies along 2 different directions.", "By Löwdin's projections, Al's p orbital along the axis of Vzz holds 0.86 electrons, and the two across it 0.96 each on average. These counts move charge from anions to cations, so they compare only between sites with like neighbours, and to about 0.03 electron. In our tests an imbalance of under 0.2 electron followed the gradient poorly.", "At Y and Ag, a coarser mesh of k-points may change the gradient by up to a quarter, or by 0.04 × 10²¹ V/m² where it is small.", "Where the asymmetry is near 1, Vzz's sign and axis say little.", "The remaining notes are on the crystal's structure and ground state.", "The crystal lies 19 meV per atom above another structure of this formula, one built by analogy with a form of CeAgGa, in space group Imm2."]}, "run_times": {"this_property": ["r²SCAN single point with electric field gradients, 2 runs (12 atoms): 7 s (672 k-points) and 9 s (350 k-points) on 16 vCPUs.", "r²SCAN single point (12 atoms, 350 k-points): 13 s on 16 vCPUs (Intel Xeon).", "Together these used 7.7 vCPU-minutes."]}}